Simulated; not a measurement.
{"formula": "Mg2VNi3Sb3", "space_group": "Cc", "property": "refractive index and optical absorption", "method": {"name": "r²SCAN by independent particles, moved to HSE06's gap, without excitons, local fields, phonons or spin–orbit coupling", "program": "dft", "known_error": "In our tests on 54 crystals with direct gaps over 1.2 eV, it missed the refractive index measured below the gap by 3% on average, while Abbe numbers were about a quarter too high, and absorption near the edge was often only half the measured."}, "notes": ["If p, d or f levels of Sb form a band edge, spin–orbit coupling mixes them, which can brighten a weak or forbidden transition, though not one that parity forbids.", "The onsets share the error of HSE06's gap. In our tests on eight compounds of Cr, Fe, Co or Ni without moments, HSE06's gap was always wider than the measured one, by 0.5 to 2.3 eV, about as much as it lay above plain r²SCAN's.", "Coordinates of k are in the reciprocal axes of the conventional cell."], "caution": "The crystal's structure or ground state is in some doubt; see the notes after the results.", "values": {"refractive_index_at_long_wavelengths": 4.92, "electronic_permittivity": 24.2, "refractive_index_at_589_nm": 4.48, "refractive_index_at_589_nm_by_polarisation": {"at 30° from c": 4.34, "along b": 4.49, "at 11° from a": 4.63}, "birefringence_at_long_wavelengths": 0.031, "birefringence_at_589_nm": 0.293, "abbe_number": null, "onset_of_direct_absorption_at_1_per_μm_eV": 0.86, "onset_above_band_gap_eV": 0.28, "onset_of_direct_absorption_at_10_per_μm_eV": 1.01, "direct_absorption_at_589_nm_per_μm": 64, "efficiency_of_an_ideal_solar_cell_0.5_μm_thick_by_direct_absorption_percent": 16.0}, "structure": {"cell": {"a": 7.28, "b": 12.596, "c": 7.276, "beta": 109.42}, "sites": [["Mg", "4a", 0, 0.0834, 0], ["Mg", "4a", 0.0065, 0.2497, 0.5001], ["V", "4a", 0.0076, 0.4165, 0.0053], ["Ni", "4a", 0.3564, 0.4161, 0.1193], ["Ni", "4a", 0.3884, 0.2377, 0.6196], ["Ni", "4a", 0.3913, 0.0743, 0.1388], ["Sb", "4a", 0.2506, 0.0823, 0.7566], ["Sb", "4a", 0.2551, 0.4137, 0.7485], ["Sb", "4a", 0.2571, 0.2462, 0.2502]], "relaxed_in": "r²SCAN", "starting_structure": "a calculated one from the Open Quantum Materials Database"}, "ground_state": {"method": "r²SCAN", "program": "dft", "energy_above_hull_meV_per_atom": 0, "magnetic_order": "none"}, "notes_on_the_results": {"notes": ["Every transition is moved up by 0.15 eV, which makes the least direct gap 0.58 eV, as in HSE06. That is also its band gap.", "The transition across r²SCAN's least direct gap, at the zone-boundary point k = (0, 1, 0), is weak: its Kane energy 2|p|²/m is 0.08 eV, as a mean over polarisations. The first transition at that point whose mean Kane energy is 1 eV or more lies 2.34 eV higher.", "The polarisations' onsets lie close together: their spread, from where one reaches 1 per μm to where all do, is 0.05 eV.", "Up to 8 eV, the mean ε₂, smoothed, has peaks of 27 at 2.2 eV and 19 at 4.2 eV.", "Light of 589 nm lies above the direct gap, so the index there is the real part of a complex one, which we haven't tested and which can change fast with the wavelength. The mean index doesn't rise from 656 nm to 486, where it is 4.84 and 2.87, so it has no Abbe number.", "Sunlight (AM1.5G) offers 63.3 mA/cm² above the band gap of 0.58 eV, of which a film 500 nm thick on a mirror, with no reflection at its front, absorbs 56.1. With only the radiative loss of a perfect absorber with that gap, a film's efficiency would be 16.0%.", "The remaining notes are on the crystal's structure and ground state.", "Without spin–orbit coupling, a narrow gap in r²SCAN of a compound of Sb, Te, Hg or Tl can be too wide as well as too narrow."]}, "run_times": {"this_property": ["HSE06 single point with band energies (18 atoms, 60 k-points, bands at 5 k-points): 2.9 min on 16 vCPUs (AMD EPYC).", "r²SCAN single point with independent-particle optics (18 atoms, 96 k-points, 103 empty bands): 37 min on 4 vCPUs (AMD EPYC).", "r²SCAN single point with independent-particle optics (18 atoms, 96 k-points, 1 k-point for the optics, 62 empty bands): 45 s on 16 vCPUs (AMD EPYC).", "Together these used 3.4 vCPU-hours."]}}